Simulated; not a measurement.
{"formula": "KAgMnBr6", "space_group": "P312", "property": "effective masses", "method": {"name": "r²SCAN+U+rVV10 without spin–orbit coupling or phonons, as the bare bands' conductivity masses, averaged over each edge's carriers at 300 K", "program": "The DFT code and BoltzTraP2 26.3.1"}, "notes": ["A carrier's mass is the harmonic mean over directions.", "The distance to the next band is the least at one k-point, among the states within 0.1 eV of the edge.", "Spin–orbit coupling splits a degenerate valence top, and can make the holes' density-of-states mass lighter.", "The moments are held in their order, which a real crystal may have lost at 300 K. Another order, even of nearly the same energy, can halve or double a heavy mass.", "Values are capped at 50 mₑ. A heavier mass is only rough, and the interpolation's noise can make it far too light.", "These masses can depend strongly on the U, and with the same U two codes differed by a quarter in one of our tests. Real carriers in such a crystal may hop as small polarons, which are left out.", "The remaining notes are on the crystal's structure and ground state.", "r²SCAN+U+rVV10 can choose the wrong magnetic order, or give one to a crystal that really has none."], "caution": "Some of these results are doubtful; see the notes after them.", "values": {"electron_mass_mₑ": 4.7, "electron_masses_by_direction_mₑ": {"in the ab plane": 3.2, "along c": "over 50"}, "electron_density_of_states_mass_mₑ": 5.6, "effective_density_of_conduction_states_at_300_K_per_cm3": 3.4e+20, "distance_to_the_next_conduction_band_of_its_spin_eV": 0.15, "hole_mass_mₑ": 7.8, "hole_masses_by_direction_mₑ": {"in the ab plane": 5.3, "along c": "over 50"}, "hole_density_of_states_mass_mₑ": 7.7, "effective_density_of_valence_states_at_300_K_per_cm3": 5.4e+20, "distance_to_the_next_valence_band_of_its_spin_eV": 0.0}, "structure": {"cell": {"a": 6.861, "c": 6.97}, "sites": [["K", "1a", 0, 0, 0], ["Ag", "1d", "1/3", "2/3", 0.5], ["Mn", "1f", "2/3", "1/3", 0.5], ["Br", "6l", 0.3773, 0.0035, 0.7221]], "relaxed_in": "r²SCAN+U+rVV10 (U = 1.7 eV on Mn)", "starting_structure": "a calculated one from the Alexandria database"}, "ground_state": {"method": "r²SCAN+U+rVV10", "program": "dft", "energy_above_hull_meV_per_atom": 94, "magnetic_order": "antiferromagnetic"}, "notes_on_the_results": {"notes": ["Electrons: 3.23 mₑ in the ab plane and 55 along c, with a harmonic mean of 4.71. Their density-of-states mass, with all bands and valleys, is 5.65 mₑ. At the edge's own wavevector, the next band of its spin lies 0.38 eV higher. Among the states within 0.1 eV of the edge, that vertical distance falls to about 0.15 eV.", "Holes: 5.27 mₑ in the ab plane and 160 along c, with a harmonic mean of 7.78. Their density-of-states mass, with all bands and valleys, is 7.75 mₑ. Two bands of one spin meet at the edge, to within 5 meV.", "The gap of these bands, 0.14 eV, is well under HSE06's, 0.56, but HSE06 can overstate the gaps of such compounds, so either may be the nearer.", "The real crystal may be a metal, without these band edges.", "The magnetic cell is twice as large as the crystal's primitive cell. That folds the bands, so the next band can be the same one, brought from another wavevector.", "The remaining notes are on the crystal's structure and ground state.", "The crystal has moments on Ag, which has no U, and in our tests on such compounds so narrow a gap in r²SCAN+U+rVV10 was typically a seventh of HSE06's."], "on_the_method": {"known_error": "We have no test on magnets or on bands as narrow as its electrons' and holes', whose masses depend strongly on the functional and the U, and whose real carriers often hop as small polarons."}}, "run_times": {"this_property": ["r²SCAN+U+rVV10 single point with band energies, 5 runs (18 atoms, 196 k-points, spin-polarised): from 51 s (bands at 17 k-points) to 4.0 min (bands at 320 k-points) on 16 vCPUs (Intel Xeon), summing to 11 min.", "BoltzTraP2, band interpolation and Boltzmann transport (18 atoms, 12 bands, 97 irreducible k-points): 3 s on 4 vCPUs (AMD EPYC).", "Together these used 3.0 vCPU-hours."]}}